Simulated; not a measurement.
{"material": "amorphous Ti₀.₉La₀.₁O₁.₉₅ on 4H-SiC", "family": "amorphous insulators on GaN and silicon carbide", "design": {"channel": "4H-SiC", "host": "Ti", "guest": "La", "share": 0.1, "nitrogen": 0}, "what": "band alignment of amorphous Ti₀.₉La₀.₁O₁.₉₅ on 4H-SiC(0001)", "method": "The line-up is the mean of 10 stacks in r²SCAN, and the insulator's edges are the median of 6 vibrating cells in dielectric-dependent PBE0. All were quenched with the learned potential PET-MAD. The channel's edges are HSE06's, with spin–orbit coupling. The code is our DFT code, but for the channel's lattice and spin–orbit shift and the permittivity, which are VASP's. The interfaces are abrupt, with no interlayer. A stack has a gap if r²SCAN gives it over 0.3 eV at its one k-point. The others are averaged in, and the barriers are unsound if they are the majority. VASP is version 6.6.1, in our patched build r9 for the channel, and our patched build r10 for the permittivity. Stacks and cells of the glass are tested by their structures, with limits of our own, and those that fail are left out of the means. A stack fails if no chain of bonds leads through its insulator, if it holds a molecule of N₂, or if it partly crystallised. A cell of the glass fails for either of the last two reasons, and also counts as partly crystallised if neighbouring cations' bond-order vectors q₆ overlap by over 0.5 on average. One with a bond between two anions is also run in r²SCAN on 2×2×2 k-points, and fails unless it has a gap of at least 0.5 eV there. Any that fail several tests are counted under only one. The method's own check against measurements was made without these tests. In 5 of the 6 cells of the glass that count, the conduction edge passes over a different number of empty levels in the snapshot than at rest, so its shift with the vibrations is partly a change of level. PET-MAD gives forces in two ways, as the gradient of its energy and by a quicker direct prediction, which needn't agree with it. The glass alone was quenched with the gradient. The stacks, and the glasses in the method's own check against measurements, were quenched with the direct forces. On average, the middles of the stacks' films are 89% as dense as the glass. The optical permittivity is from r²SCAN in VASP.", "check_against_measurements": {"summary": "Barriers for holes were compared with 18 photoemission values from three groups, mostly of simple oxides on GaN. A change of insulator within one group's values was 0.63 eV off, against 1.03 eV for predicting no change, but among the metal oxides alone it was hardly better than predicting no change. Barriers for electrons failed the same check (1.6 eV off, no better than no change), and oxynitrides, the interface's own dipole and the other properties are unchecked.", "properties": {"barrier for holes": {"bar": "missed, with an error in a change of 0.63 eV, where 0.5 was allowed and predicting no change gives 1.03", "least_change_taken_as_resolved": "0.65 eV"}}, "failed": {"barrier for electrons": "an error in a change of 1.63 eV, against a bar of 0.50 and 1.60 for predicting no change"}}, "known_limit": "Against 12 measured cases on GaN and SiC, ten of this method's conduction edges were within about 0.8 eV, as often high as low. MgO's was about 3 eV too low, and that of an oxide of Al and Ti 1.5 eV too high. So a change in the barrier for electrons between insulators was no better than predicting none.", "caveats": ["By our own rule, a cell is partly crystallised if its cations' strongest Bragg peak is over half a perfect crystal's. Glassy ones have 0.15 to 0.4 of it, and some lie between.", "The hybrid's gaps of these glasses can miss those of real films by about 2 eV either way. Silica's is 9.9 eV against a measured 8.9 (Afanas'ev and Stesmans, 2000), and MgO's barriers on GaN are 2.3 eV for holes and 0.1 for electrons, against a measured 1.2 and 2.8 (Supardan and colleagues, 2019)."], "percent_of_stacks_with_a_gap": 100.0, "channel_gap_ev": 3.137, "values": {"electron_barrier_ev": -0.31, "hole_barrier_ev": 2.033, "insulator_gap_ev": 4.86, "density_g_cm3": 3.689, "optical_permittivity": 4.467}, "standard_errors_of_sampling": {"electron_barrier_ev": 0.079, "hole_barrier_ev": 0.08, "insulator_gap_ev": 0.121, "density_g_cm3": 0.069, "optical_permittivity": 0.083}, "tests_of_the_structures": {"stacks": {"calculated": 10, "passed": 10}, "cells_of_the_glass": {"calculated": 6, "passed": 6}}, "definitions": "The barrier for holes is the channel's valence edge less the insulator's, and that for electrons is the insulator's conduction edge less the channel's. By our own rule, the glass's valence edge passes over one filled level for every 20 anions, which in oxides usually puts it 0.2 to 0.7 eV under the highest, and with nitrogen can put it further. Its conduction edge passes over up to as many empty levels that are spread over fewer than ten atoms.", "run_times": ["r²SCAN and HSE06 on the channel's crystal in our DFT code (8 atoms): 8 s on 16 vCPUs (Intel Xeon).", "melt and quench of the insulator on the channel with PET-MAD, 10 runs (283 atoms): 866 to 1,458 s each on 16 vCPUs (AMD EPYC, Intel Xeon).", "r²SCAN relaxation of the stack in our DFT code, 10 runs (379 atoms): 269 to 809 s each on 16 vCPUs (Intel Xeon).", "melt, quench and vibrations of the glass with PET-MAD, on its energy's gradient, 6 runs (103 atoms): 3,712 to 4,238 s each on 4 vCPUs (AMD EPYC).", "r²SCAN relaxation of the glass in our DFT code, 6 runs (103 atoms): 164 to 595 s each on 16 vCPUs (AMD EPYC, Intel Xeon).", "levels of the glass in our DFT code, once with HSE06 and twice with dielectric-dependent PBE0, 6 runs (103 atoms): 295 to 743 s each on 16 vCPUs (AMD EPYC, Intel Xeon)."]}